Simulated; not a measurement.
{"fragment": "CH3CHC", "formula": "C3H4", "face": "Mo(321)", "about": "Part of a network of reactions for the thermal atomic layer deposition of Mo on itself. The slab was cut from the crystal at rev-vdW-DF2's lattice (a = 3.149 Å), and is 8.2 Å thick, with its lowest 45% of atoms held. It has narrow (110) terraces, between close-packed steps. In rev-vdW-DF2's tests of this slab with Cl, CO and an adatom, a finer k-mesh than the energies' moved an energy of adsorption by up to 0.02 eV (0.9%), a wider cell (where the site was the same) by 0.010 eV (0.5%), and more held layers by 0.007 eV (0.4%), where the percentages are of those energies' mean size.", "method": "Plane-wave PAW DFT. rev-vdW-DF2 made the structures and vibrations, from starts that learned potentials proposed, and r²SCAN+rVV10, optB88-vdW and RPBE are single points on those structures. optB88-vdW is close kin to rev-vdW-DF2, so their agreement shows little, and RPBE has no dispersion, so it binds large fragments too weakly. A star marks what is adsorbed. Each fragment is alone in its cell on a clean face, where a film that grows is crowded and rough. Energies are electronic, with no zero-point energy unless they say so. The slab is Mo66, with its lowest 30 atoms held, in a cell of 1.11 nm² by 25 Å, with a dipole correction. Its k-mesh is 2×2 shifted for structures and 3×3 for energies, which are extrapolated from a Gaussian smearing of 0.2 eV. Each energy had a search for lower electronic states. rev-vdW-DF2's also tested for a magnet, and the other methods have spin only where it found one. Free molecules and solids were relaxed in rev-vdW-DF2 too, in cells and meshes of their own, and each method has one cutoff for them and the slab. Atoms count as bonded within 1.22 times the sum of their covalent radii plus 0.1 Å, and hollows of different stacking aren't told apart. Wavenumbers are with the slab held still, so by the reduced mass the stretch of a bond to one of its atoms is too low, by up to about half where that atom is much the lighter.", "search": "The learned potential PET-MAD relaxed 112 starts, which were made by docking it at random sites. It then tried 64 changes to the lowest. Another learned potential relaxed 144 more starts. DFT relaxed 5 of the proposed structures.", "known_errors": ["Against 9 binding energies of H, O and small molecules on Ru, Rh and Ir, derived from measurements, the mean absolute error was 0.33 eV (29% of the mean size) in rev-vdW-DF2, 0.49 (43%) in r²SCAN+rVV10, 0.33 (29%) in optB88-vdW and 0.29 (25%) in RPBE. In rev-vdW-DF2, all of them were too strong. RPBE's error is mostly that of NH₃ and two alkanes, which it binds too weakly or not at all. In rev-vdW-DF2, 7 differences between them of over 0.2 eV (0.61 on average) were 25% off, and 100% had the right sign. So rev-vdW-DF2 missed our pass mark (0.2 eV and 25%, with differences under 50% off and 85% right in sign). Trends between faces are barely tested. No measured case had a halogen, a precursor or a large ligand, or was on Mo or a compound.", "A random 75 early fragments were searched again, about three times as hard and from another seed. In rev-vdW-DF2 that found a state over 0.1 eV lower (3% of a mean formation energy) in 6 of them, by at most 0.8 eV. The larger ones among them had had about 50 to 65 starts on PET-MAD, where later ones have 112."], "formation_energy_eV": {"reaction": "3 CH4(g) → CH3CHC* + 4 H2(g)", "rev-vdW-DF2": 1.56, "r²SCAN+rVV10": 1.7, "optB88-vdW": 1.69, "RPBE": 2.81, "range": "1.25 eV, 64% of their mean size (0.14 eV without RPBE)", "signs": "agree"}, "in_rev-vdW-DF2": {"bonded": "C to 3 Mo (×2); H to 1 Mo (×2); C to 1 Mo", "bonds_to_the_slab_Å": {"C1–Mo(s)": [2.06, 2.13, 2.16], "C2–Mo(s)": [2.42, 2.44, 2.56], "H3–Mo(s)": [2.15], "C4–Mo(s)": [2.54], "H6–Mo(s)": [2.03]}, "own_bonds_Å": {"C1–C2": 1.47, "C2–H3": 1.14, "C2–C4": 1.52, "C4–H5": 1.1, "C4–H6": 1.16, "C4–H7": 1.1}, "bader_charge_e": -1.22, "bader_charges_e": {"C1": -0.85, "C2": -0.3, "H3": -0.04, "C4": -0.05, "H5": 0.06, "H6": -0.07, "H7": 0.04}, "work_function_eV": {"clean": 4.45, "with_it": 4.14}, "d_band_centre_of_the_bonded_atoms_when_clean_eV": -0.19, "largest_move_of_a_slab_atom_Å": 0.1, "wavenumbers_cm-1": "128 171 241 258 314 392 467 561 869 943 1041 1054 1077 1188 1311 1371 1531 2266 2484 2949 3024", "poses_and_their_eV_above_it_on_the_structures_mesh": [["C to 3 Mo (×2); H to 1 Mo (×2); C to 1 Mo", 0.0], ["C to 4 Mo; C to 1 Mo", 0.07], ["C to 4 Mo; C to 2 Mo", 0.11], ["C to 4 Mo; C to 1 Mo (×2); H to 1 Mo", 0.2]], "structure_Å": "C1 0.00 0.00 0.31; C2 -0.95 -0.90 0.98; H3 -0.42 -1.80 1.43; C4 -1.92 -0.31 2.00; H5 -1.74 0.77 2.13; H6 -3.06 -0.31 1.76; H7 -1.86 -0.83 2.97; Mo(s) -1.10 -0.57 -1.42; Mo(s) -0.13 1.92 -0.66; Mo(s) 1.82 -0.04 -0.65; Mo(s) -1.08 -3.26 0.00; Mo(s) -3.12 -1.39 0.04"}, "run_times": ["a search for a fragment's poses with the learned potential PET-MAD (73 atoms): 287 s on 16 vCPUs (AMD EPYC).", "relaxations with a learned potential, and not DFT (73 atoms): 31 s on one shared H100.", "rev-vdW-DF2 relaxation of a slab, 6 runs (66 to 73 atoms): 29 to 265 s each on 16 vCPUs (AMD EPYC, Intel Xeon).", "rev-vdW-DF2 single point on a slab, with a search for lower electronic states, 4 runs (66 to 73 atoms): 16 to 1,136 s each on 16 vCPUs (AMD EPYC, Intel Xeon).", "r²SCAN+rVV10 single point on a slab, with a search for lower electronic states, 2 runs (66 to 73 atoms): 117 to 154 s each on 16 vCPUs (AMD EPYC).", "optB88-vdW single point on a slab, with a search for lower electronic states, 2 runs (66 to 73 atoms): 36 to 65 s each on 16 vCPUs (AMD EPYC).", "RPBE single point on a slab, with a search for lower electronic states, 2 runs (66 to 73 atoms): 34 to 160 s each on 16 vCPUs (AMD EPYC, Intel Xeon).", "rev-vdW-DF2 force constants of an adsorbate by finite differences in the DFT code, 2 runs (73 atoms): 380 to 498 s each on 16 vCPUs (AMD EPYC, Intel Xeon)."]}